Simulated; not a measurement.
{"formula": "Ta2Co2AlSb", "space_group": "I-42d", "property": "lattice thermal conductivity", "of": {"temperature_K": 300}, "method": {"name": "the phonons' Boltzmann equation with three-phonon, four-phonon and isotope scattering, and wave-like tunnelling between branches, on forces from r²SCAN", "program": "The DFT code, phono3py 4.13 and FourPhonon 1.3, with our own scripts for the force constants", "known_error": "In our test of r²SCAN near 300 K on 44 crystals that are bonded in three dimensions, it lay typically 13% above single crystals' measured values and 50% above polycrystals', and one in ten was off by a factor of 2."}, "notes": ["The conductivity is a mean over directions, for the perfect lattice as it is at 0 K, whether or not that survives to this temperature.", "The force constants were fitted to the forces in 118 randomly displaced supercells, with Born charges found by perturbation theory with r²SCAN.", "The strongest bonds set the cubic forces' share, which says little of a loosely held atom.", "The carriers' medians are weighted by the heat that each mode carries, and that of the free path needn't be the product of the other two. These medians follow whichever modes still carry the heat, so more scattering can raise them.", "Branches are counted from the lowest at each wavevector.", "The phonons' mesh has 810 wavevectors, and a listed mode's share of the heat is that of all its equivalent wavevectors together. The modes nearest Γ also stand for the longer waves that the mesh misses, so their shares, and those of the lowest frequencies, depend on the mesh.", "Tunnelling between branches is in the conductivity, and is left out of the shares of the heat and of the medians.", "The grains' walls are taken to scatter every phonon. The values by axis within one grain include tunnelling.", "The crystal is taken as perfectly ordered, and any mixing of its elements on one kind of site, as in a solid solution, would usually lower the conductivity, and greatly if their masses differ widely.", "Wavevectors q are in the reciprocal axes of the conventional cell.", "The values leave out spin–orbit coupling.", "The remaining notes are on the crystal's structure and ground state.", "r²SCAN puts the magnetic metals Cr, Fe and Co too low in energy beside many of their compounds, so one that has been made can seem unstable, most of all where that element is among its competing phases.", "In an intermetallic compound, boride, carbide or silicide of a transition metal, the gap in r²SCAN can be too wide as well as too narrow."], "structure": {"cell": {"a": 5.818, "c": 11.63}, "sites": [["Ta", "8c", 0, 0, 0.2434], ["Co", "8d", 0.2466, 0.25, 0.125], ["Al", "4a", 0, 0, 0], ["Sb", "4b", 0, 0, 0.5]], "relaxed_in": "r²SCAN", "starting_structure": "a calculated one from the Open Quantum Materials Database"}, "values": {"conductivity_W_per_m_K": 17, "conductivity_by_axis_W_per_m_K": {"a": 18, "b": 18, "c": 16}, "isotopically_pure_conductivity_W_per_m_K": 17, "conductivity_in_100_nm_grains_W_per_m_K": 8.5, "conductivity_by_axis_within_one_100_nm_grain_W_per_m_K": {"a": 9.2, "b": 9.2, "c": 7.0}, "frequency_below_which_heat_is_carried_in_100_nm_grains_cm-1": {"50%": 87, "90%": 175}, "percent_of_heat_by_the_lowest_three_branches_in_100_nm_grains": 65, "lattice_thermal_diffusivity_mm2_per_s": 7.5, "isochoric_heat_capacity_MJ_per_m3_K": 2.29, "heat_carriers": {"median_free_path_nm": 110, "median_speed_km_per_s": 3.0, "median_lifetime_ps": 33, "percent_of_heat_capacity_that_carries_half_the_heat": 1.2}, "frequency_below_which_heat_is_carried_cm-1": {"50%": 69, "90%": 136}, "percent_of_heat_by_frequency_cm-1": {"0 to 20": 6, "20 to 40": 15, "40 to 60": 23, "60 to 80": 19, "80 to 100": 16, "100 to 120": 6, "120 to 140": 4, "140 to 160": 3, "160 to 180": 2, "over 180": 5}, "percent_of_heat_by_branch": {"1": 25, "2": 27, "3": 29, "4": 2, "5": 1, "6": 1, "7 to 36": 15}, "modes_that_carry_the_most_heat": [{"branch": 3, "at": "q = (1/9, 0, 1/5)", "equivalent_wavevectors": 8, "frequency_cm-1": 46, "speed_km_per_s": 5.3, "lifetime_ps": 81, "percent_of_heat": 4.3}, {"branch": 3, "at": "q = (1/9, 0, 0)", "equivalent_wavevectors": 4, "frequency_cm-1": 36, "speed_km_per_s": 5.5, "lifetime_ps": 120, "percent_of_heat": 4.2}, {"branch": 3, "at": "q = (1/9, 1/9, 1/5)", "equivalent_wavevectors": 8, "frequency_cm-1": 57, "speed_km_per_s": 5.1, "lifetime_ps": 55, "percent_of_heat": 2.5}, {"branch": 3, "at": "q = (0, 0, 1/5)", "equivalent_wavevectors": 2, "frequency_cm-1": 32, "speed_km_per_s": 5.5, "lifetime_ps": 150, "percent_of_heat": 2.4}, {"branch": 1, "at": "q = (1/9, 0, 0)", "equivalent_wavevectors": 4, "frequency_cm-1": 19, "speed_km_per_s": 3.0, "lifetime_ps": 210, "percent_of_heat": 2.1}, {"branch": 3, "at": "q = (1/9, 1/9, 0)", "equivalent_wavevectors": 4, "frequency_cm-1": 49, "speed_km_per_s": 5.3, "lifetime_ps": 76, "percent_of_heat": 2.1}, {"branch": 3, "at": "q = (2/9, 1/9, 1/5)", "equivalent_wavevectors": 16, "frequency_cm-1": 81, "speed_km_per_s": 4.8, "lifetime_ps": 31, "percent_of_heat": 2.0}, {"branch": 2, "at": "q = (1/9, 0, 1/5)", "equivalent_wavevectors": 8, "frequency_cm-1": 28, "speed_km_per_s": 3.3, "lifetime_ps": 90, "percent_of_heat": 1.9}], "heat_capacity_weighted_anharmonic_linewidth_percent_of_frequency": 0.53, "cubic_forces_at_classical_thermal_displacements_percent_of_harmonic": 11, "four_phonon_percent_of_heat_carrying_phonons_scattering": 2, "tunnelling_percent_of_conductivity": 1}, "ground_state": {"method": "r²SCAN", "program": "dft", "energy_above_hull_meV_per_atom": 51, "magnetic_order": "none"}, "notes_on_the_results": {"notes": ["The conductivity would be 2% higher without four-phonon scattering, and unchanged in the relaxation-time approximation.", "Our own correction for the longest sound waves, which phono3py's mesh samples poorly, gives 11% of the conductivity.", "By the fitted force constants, the lowest optical mode at Γ is 100 cm⁻¹, moving the atoms mostly along c, with 68% of its kinetic energy on Ta and 27% on Sb; and the lowest mode of the waves that double the cell, at the zone-boundary point q = (0, 0, 1), is 77 cm⁻¹, moving the atoms mostly perpendicular to c, with 62% of its kinetic energy on Ta, 20% on Sb and 13% on Co. A mode can be low because its atoms are heavy, so these shares needn't show which atom is held most loosely.", "A separate calculation of its harmonic spectrum, by frozen waves, found no imaginary mode at its own wavevectors."]}, "run_times": {"this_property": ["Drawing of randomly displaced supercells: 1 s on 4 vCPUs (AMD EPYC).", "r²SCAN single point, 98 runs: from 12 s (36 atoms, 18 k-points) to 35 s (60 atoms, 16 k-points) on 16 vCPUs (AMD EPYC), summing to 30 min.", "r²SCAN single point, 24 runs (36 atoms): from 18 s (9 k-points) to 32 s (12 k-points) on 4 vCPUs (AMD EPYC), summing to 9.4 min.", "r²SCAN DFPT permittivity and Born charges with their ground state (12 atoms, 147 k-points, further k-points of its own for the field's response): 18 s on 16 vCPUs (AMD EPYC).", "phono3py and FourPhonon, phonon Boltzmann transport with three-phonon scattering and randomly sampled four-phonon processes, after a fit of force constants to given forces (12 atoms, 810 three-phonon q-points): 3.1 min on 16 vCPUs (AMD EPYC).", "Together these used 9.6 vCPU-hours."]}}